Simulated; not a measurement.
{"material": "amorphous Y₀.₆Be₀.₄O₁.₁₁N₀.₁₂ on 4H-SiC", "family": "amorphous insulators on GaN and silicon carbide", "design": {"channel": "4H-SiC", "host": "Y", "guest": "Be", "share": 0.4, "nitrogen": 0.1}, "what": "one periodic stack of amorphous Y₀.₆Be₀.₄O₁.₁₁N₀.₁₂ and 4H-SiC(0001), with two interfaces", "formula": "Be19Y29C120H24N7O64Si120", "method": "Quenched from the melt with the learned potential PET-MAD, and partly relaxed in r²SCAN with the channel's inner planes held. The barriers use this stack's line-up, HSE06 edges for the channel, and dielectric-dependent PBE0 edges for the vibrating glass. The channel is two mirrored halves, whose backs are capped with hydrogen and face each other across a gap.", "check_against_measurements": {"summary": "Barriers for holes were compared with 18 photoemission values from three groups, mostly of simple oxides on GaN. A change of insulator within one group's values was 0.63 eV off, against 1.03 eV for predicting no change, but among the metal oxides alone it was hardly better than predicting no change. Barriers for electrons failed the same check (1.6 eV off, no better than no change), and oxynitrides, the interface's own dipole and the other properties are unchecked.", "properties": {"barrier for holes": {"bar": "missed, with an error in a change of 0.63 eV, where 0.5 was allowed and predicting no change gives 1.03", "least_change_taken_as_resolved": "0.65 eV"}}, "failed": {"barrier for electrons": "an error in a change of 1.63 eV, against a bar of 0.50 and 1.60 for predicting no change"}}, "known_limit": "Against 12 measured cases on GaN and SiC, ten of this method's conduction edges were within about 0.8 eV, as often high as low. MgO's was about 3 eV too low, and that of an oxide of Al and Ti 1.5 eV too high. So a change in the barrier for electrons between insulators was no better than predicting none.", "caveats": ["By our own rule, a cell is partly crystallised if its cations' strongest Bragg peak is over half a perfect crystal's. Glassy ones have 0.15 to 0.4 of it, and some lie between.", "The hybrid's gaps of these glasses can miss those of real films by about 2 eV either way. Silica's is 9.9 eV against a measured 8.9 (Afanas'ev and Stesmans, 2000), and MgO's barriers on GaN are 2.3 eV for holes and 0.1 for electrons, against a measured 1.2 and 2.8 (Supardan and colleagues, 2019)."], "quench_ps": 13.8, "partly_crystallised": false, "strongest_bragg_peak_of_the_cations": 0.273, "barriers_ev": {"electrons": 0.096, "holes": 1.891}, "r2scan_gap_at_one_k_point_ev": 2.445, "largest_force_left_ev_angstrom": 0.07, "structure_from_learned_potential": {"lattice_angstrom": [[9.228, 5.328, 0.0], [-9.228, 5.328, 0.0], [0.0, 0.0, 44.831]], "sites_fractional": [["Si", 0.9989, 0.5071, 0.6146], ["Si", 0.1731, 0.8378, 0.6114], ["Si", 0.9972, 0.9968, 0.6134], ["Si", 0.1623, 0.334, 0.6132], ["Si", 0.335, 0.6693, 0.6104], ["Si", 0.3344, 0.1684, 0.6133], ["Si", 0.4962, 0.498, 0.6114], ["Si", 0.6648, 0.8294, 0.6114], ["Si", 0.5083, 0.0109, 0.6122], ["Si", 0.6703, 0.3363, 0.6073], ["Si", 0.8319, 0.6659, 0.6084], ["Si", 0.8338, 0.1685, 0.6116], ["C", 0.1671, 0.6685, 0.5979], ["C", 0.3365, 0.0048, 0.5977], ["C", 0.1645, 0.1666, 0.5996], ["C", 0.3304, 0.4983, 0.5978], ["C", 0.5022, 0.8372, 0.5976], ["C", 0.4981, 0.3333, 0.5973], ["C", 0.6633, 0.664, 0.5967], ["C", 0.833, 0.999, 0.5983], ["C", 0.6717, 0.1701, 0.5957], ["C", 0.8368, 0.5039, 0.5954], ["C", 0.0021, 0.8351, 0.5979], ["C", 0.0001, 0.3381, 0.5989], ["Si", 0.1662, 0.6666, 0.5556], ["Si", 0.334, 0.001, 0.5556], ["Si", 0.166, 0.1665, 0.5562], ["Si", 0.3323, 0.4992, 0.5554], ["Si", 0.5005, 0.8344, 0.5554], ["Si", 0.4988, 0.333, 0.5551], ["Si", 0.6654, 0.6658, 0.5548], ["Si", 0.8334, 0.9999, 0.5557], ["Si", 0.6677, 0.1667, 0.5545], ["Si", 0.8348, 0.5007, 0.5543], ["Si", 0.0008, 0.8342, 0.5553], ["Si", 0.0001, 0.3347, 0.5561], ["C", 0.1667, 0.5, 0.5412], ["C", 0.3333, 0.8333, 0.5412], ["C", 0.1667, 1.0, 0.5412], ["C", 0.3333, 0.3333, 0.5412], ["C", 0.5, 0.6667, 0.5412], ["C", 0.5, 0.1667, 0.5412], ["C", 0.6667, 0.5, 0.5412], ["C", 0.8333, 0.8333, 0.5412], ["C", 0.6667, 1.0, 0.5412], ["C", 0.8333, 0.3333, 0.5412], ["C", 0.0, 0.6667, 0.5412], ["C", 0.0, 0.1667, 0.5412], ["Si", 0.1667, 0.5, 0.4989], ["Si", 0.3333, 0.8333, 0.4989], ["Si", 0.1667, 1.0, 0.4989], ["Si", 0.3333, 0.3333, 0.4989], ["Si", 0.5, 0.6667, 0.4989], ["Si", 0.5, 0.1667, 0.4989], ["Si", 0.6667, 0.5, 0.4989], ["Si", 0.8333, 0.8333, 0.4989], ["Si", 0.6667, 1.0, 0.4989], ["Si", 0.8333, 0.3333, 0.4989], ["Si", 0.0, 0.6667, 0.4989], ["Si", 0.0, 0.1667, 0.4989], ["C", 0.1667, 0.6667, 0.4849], ["C", 0.3333, 0.0, 0.4849], ["C", 0.1667, 0.1667, 0.4849], ["C", 0.3333, 0.5, 0.4849], ["C", 0.5, 0.8333, 0.4849], ["C", 0.5, 0.3333, 0.4849], ["C", 0.6667, 0.6667, 0.4849], ["C", 0.8333, 0.0, 0.4849], ["C", 0.6667, 0.1667, 0.4849], ["C", 0.8333, 0.5, 0.4849], ["C", 0.0, 0.8333, 0.4849], ["C", 0.0, 0.3333, 0.4849], ["Si", 0.1667, 0.6667, 0.4428], ["Si", 0.3333, 0.0, 0.4428], ["Si", 0.1667, 0.1667, 0.4428], ["Si", 0.3333, 0.5, 0.4428], ["Si", 0.5, 0.8333, 0.4428], ["Si", 0.5, 0.3333, 0.4428], ["Si", 0.6667, 0.6667, 0.4428], ["Si", 0.8333, 0.0, 0.4428], ["Si", 0.6667, 0.1667, 0.4428], ["Si", 0.8333, 0.5, 0.4428], ["Si", 0.0, 0.8333, 0.4428], ["Si", 0.0, 0.3333, 0.4428], ["C", 1.0, 0.5, 0.4289], ["C", 0.1667, 0.8333, 0.4289], ["C", 0.0, 0.0, 0.4289], ["C", 0.1667, 0.3333, 0.4289], ["C", 0.3333, 0.6667, 0.4289], ["C", 0.3333, 0.1667, 0.4289], ["C", 0.5, 0.5, 0.4289], ["C", 0.6667, 0.8333, 0.4289], ["C", 0.5, 1.0, 0.4289], ["C", 0.6667, 0.3333, 0.4289], ["C", 0.8333, 0.6667, 0.4289], ["C", 0.8333, 0.1667, 0.4289], ["Si", 1.0, 0.5, 0.3866], ["Si", 0.1667, 0.8333, 0.3866], ["Si", 0.0, 0.0, 0.3866], ["Si", 0.1667, 0.3333, 0.3866], ["Si", 0.3333, 0.6667, 0.3866], ["Si", 0.3333, 0.1667, 0.3866], ["Si", 0.5, 0.5, 0.3866], ["Si", 0.6667, 0.8333, 0.3866], ["Si", 0.5, 1.0, 0.3866], ["Si", 0.6667, 0.3333, 0.3866], ["Si", 0.8333, 0.6667, 0.3866], ["Si", 0.8333, 0.1667, 0.3866], ["C", 0.1667, 0.6667, 0.3726], ["C", 0.3333, 0.0, 0.3726], ["C", 0.1667, 0.1667, 0.3726], ["C", 0.3333, 0.5, 0.3726], ["C", 0.5, 0.8333, 0.3726], ["C", 0.5, 0.3333, 0.3726], ["C", 0.6667, 0.6667, 0.3726], ["C", 0.8333, 0.0, 0.3726], ["C", 0.6667, 0.1667, 0.3726], ["C", 0.8333, 0.5, 0.3726], ["C", 0.0, 0.8333, 0.3726], ["C", 0.0, 0.3333, 0.3726], ["H", 0.1667, 0.6667, 0.3487], ["H", 0.3333, 0.0, 0.3487], ["H", 0.1667, 0.1667, 0.3487], ["H", 0.3333, 0.5, 0.3487], ["H", 0.5, 0.8333, 0.3487], ["H", 0.5, 0.3333, 0.3487], ["H", 0.6667, 0.6667, 0.3487], ["H", 0.8333, 0.0, 0.3487], ["H", 0.6667, 0.1667, 0.3487], ["H", 0.8333, 0.5, 0.3487], ["H", 0.0, 0.8333, 0.3487], ["H", 0.0, 0.3333, 0.3487], ["Si", 0.9998, 0.5042, 0.9993], ["Si", 0.1668, 0.8411, 0.9983], ["Si", 0.0013, 0.0022, 0.0027], ["Si", 0.1688, 0.3372, 0.9979], ["Si", 0.3357, 0.676, 0.9977], ["Si", 0.3336, 0.1686, 0.0011], ["Si", 0.4971, 0.5011, 0.9992], ["Si", 0.67, 0.8363, 0.0014], ["Si", 0.5058, 0.0082, 0.9995], ["Si", 0.6671, 0.3319, 0.0011], ["Si", 0.829, 0.6673, 0.9981], ["Si", 0.8352, 0.1693, 0.9999], ["C", 0.1675, 0.6726, 0.0123], ["C", 0.3354, 0.0025, 0.0138], ["C", 0.1684, 0.1717, 0.0146], ["C", 0.3326, 0.505, 0.0127], ["C", 0.5025, 0.8381, 0.0139], ["C", 0.5006, 0.3358, 0.0137], ["C", 0.6652, 0.6673, 0.0136], ["C", 0.8347, 0.0029, 0.0145], ["C", 0.67, 0.1691, 0.0151], ["C", 0.8326, 0.5027, 0.0134], ["C", 0.9979, 0.8321, 0.0138], ["C", 0.0021, 0.3367, 0.0129], ["Si", 0.1671, 0.668, 0.0553], ["Si", 0.3336, 0.9999, 0.0559], ["Si", 0.1673, 0.1683, 0.0564], ["Si", 0.3329, 0.501, 0.0553], ["Si", 0.4999, 0.8338, 0.056], ["Si", 0.5, 0.3338, 0.0561], ["Si", 0.6663, 0.6665, 0.056], ["Si", 0.8332, 0.0006, 0.0566], ["Si", 0.6672, 0.1668, 0.0565], ["Si", 0.8335, 0.5008, 0.0558], ["Si", 0.9996, 0.8322, 0.056], ["Si", 0.0007, 0.3341, 0.0556], ["C", 0.1667, 0.5, 0.0701], ["C", 0.3333, 0.8333, 0.0701], ["C", 0.1667, 1.0, 0.0701], ["C", 0.3333, 0.3333, 0.0701], ["C", 0.5, 0.6667, 0.0701], ["C", 0.5, 0.1667, 0.0701], ["C", 0.6667, 0.5, 0.0701], ["C", 0.8333, 0.8333, 0.0701], ["C", 0.6667, 1.0, 0.0701], ["C", 0.8333, 0.3333, 0.0701], ["C", 0.0, 0.6667, 0.0701], ["C", 0.0, 0.1667, 0.0701], ["Si", 0.1667, 0.5, 0.1123], ["Si", 0.3333, 0.8333, 0.1123], ["Si", 0.1667, 1.0, 0.1123], ["Si", 0.3333, 0.3333, 0.1123], ["Si", 0.5, 0.6667, 0.1123], ["Si", 0.5, 0.1667, 0.1123], ["Si", 0.6667, 0.5, 0.1123], ["Si", 0.8333, 0.8333, 0.1123], ["Si", 0.6667, 1.0, 0.1123], ["Si", 0.8333, 0.3333, 0.1123], ["Si", 0.0, 0.6667, 0.1123], ["Si", 0.0, 0.1667, 0.1123], ["C", 0.1667, 0.6667, 0.1264], ["C", 0.3333, 0.0, 0.1264], ["C", 0.1667, 0.1667, 0.1264], ["C", 0.3333, 0.5, 0.1264], ["C", 0.5, 0.8333, 0.1264], ["C", 0.5, 0.3333, 0.1264], ["C", 0.6667, 0.6667, 0.1264], ["C", 0.8333, 0.0, 0.1264], ["C", 0.6667, 0.1667, 0.1264], ["C", 0.8333, 0.5, 0.1264], ["C", 0.0, 0.8333, 0.1264], ["C", 0.0, 0.3333, 0.1264], ["Si", 0.1667, 0.6667, 0.1685], ["Si", 0.3333, 0.0, 0.1685], ["Si", 0.1667, 0.1667, 0.1685], ["Si", 0.3333, 0.5, 0.1685], ["Si", 0.5, 0.8333, 0.1685], ["Si", 0.5, 0.3333, 0.1685], ["Si", 0.6667, 0.6667, 0.1685], ["Si", 0.8333, 0.0, 0.1685], ["Si", 0.6667, 0.1667, 0.1685], ["Si", 0.8333, 0.5, 0.1685], ["Si", 0.0, 0.8333, 0.1685], ["Si", 0.0, 0.3333, 0.1685], ["C", 1.0, 0.5, 0.1824], ["C", 0.1667, 0.8333, 0.1824], ["C", 0.0, 0.0, 0.1824], ["C", 0.1667, 0.3333, 0.1824], ["C", 0.3333, 0.6667, 0.1824], ["C", 0.3333, 0.1667, 0.1824], ["C", 0.5, 0.5, 0.1824], ["C", 0.6667, 0.8333, 0.1824], ["C", 0.5, 1.0, 0.1824], ["C", 0.6667, 0.3333, 0.1824], ["C", 0.8333, 0.6667, 0.1824], ["C", 0.8333, 0.1667, 0.1824], ["Si", 1.0, 0.5, 0.2247], ["Si", 0.1667, 0.8333, 0.2247], ["Si", 0.0, 0.0, 0.2247], ["Si", 0.1667, 0.3333, 0.2247], ["Si", 0.3333, 0.6667, 0.2247], ["Si", 0.3333, 0.1667, 0.2247], ["Si", 0.5, 0.5, 0.2247], ["Si", 0.6667, 0.8333, 0.2247], ["Si", 0.5, 1.0, 0.2247], ["Si", 0.6667, 0.3333, 0.2247], ["Si", 0.8333, 0.6667, 0.2247], ["Si", 0.8333, 0.1667, 0.2247], ["C", 0.1667, 0.6667, 0.2387], ["C", 0.3333, 0.0, 0.2387], ["C", 0.1667, 0.1667, 0.2387], ["C", 0.3333, 0.5, 0.2387], ["C", 0.5, 0.8333, 0.2387], ["C", 0.5, 0.3333, 0.2387], ["C", 0.6667, 0.6667, 0.2387], ["C", 0.8333, 0.0, 0.2387], ["C", 0.6667, 0.1667, 0.2387], ["C", 0.8333, 0.5, 0.2387], ["C", 0.0, 0.8333, 0.2387], ["C", 0.0, 0.3333, 0.2387], ["H", 0.1667, 0.6667, 0.2626], ["H", 0.3333, 0.0, 0.2626], ["H", 0.1667, 0.1667, 0.2626], ["H", 0.3333, 0.5, 0.2626], ["H", 0.5, 0.8333, 0.2626], ["H", 0.5, 0.3333, 0.2626], ["H", 0.6667, 0.6667, 0.2626], ["H", 0.8333, 0.0, 0.2626], ["H", 0.6667, 0.1667, 0.2626], ["H", 0.8333, 0.5, 0.2626], ["H", 0.0, 0.8333, 0.2626], ["H", 0.0, 0.3333, 0.2626], ["Be", 0.2414, 0.5113, 0.7933], ["O", 0.1931, 0.7243, 0.8959], ["Y", 0.6041, 0.0445, 0.7398], ["Y", 0.8154, 0.4596, 0.7346], ["O", 0.3965, 0.57, 0.78], ["O", 0.9722, 0.155, 0.7057], ["Be", 0.4647, 0.753, 0.7215], ["Be", 0.6822, 0.1685, 0.9507], ["Be", 0.2558, 0.9682, 0.7273], ["O", 0.0169, 0.4217, 0.7312], ["O", 0.7207, 0.7665, 0.8298], ["O", 0.0112, 0.0047, 0.9666], ["O", 0.3393, 0.67, 0.6467], ["O", 0.7945, 0.1523, 0.7721], ["Y", 0.7826, 0.9813, 0.68], ["O", 0.3913, 0.1162, 0.9009], ["Y", 0.8963, 0.8372, 0.8612], ["O", 0.4031, 0.0309, 0.7118], ["O", 0.5217, 0.6375, 0.7167], ["O", 0.4896, 0.4922, 0.9627], ["O", 0.1844, 0.845, 0.6484], ["O", 0.684, 0.3524, 0.6432], ["O", 0.156, 0.3334, 0.6512], ["O", 0.6685, 0.3095, 0.9647], ["O", 0.4896, 0.9037, 0.8905], ["O", 0.6679, 0.8282, 0.7635], ["Y", 0.9621, 0.8293, 0.7499], ["O", 0.5123, 0.0943, 0.7801], ["Be", 0.2303, 0.0687, 0.8925], ["O", 0.3003, 0.3349, 0.7124], ["O", 0.9899, 0.9819, 0.6508], ["Y", 0.6614, 0.6322, 0.6796], ["O", 0.7842, 0.158, 0.8385], ["Y", 0.594, 0.1292, 0.8775], ["O", 0.1013, 0.515, 0.8529], ["Y", 0.6158, 0.6683, 0.9284], ["Y", 0.799, 0.4816, 0.9333], ["O", 0.9855, 0.0223, 0.7751], ["Be", 0.5584, 0.697, 0.8281], ["Y", 0.0397, 0.2714, 0.8479], ["Y", 0.3432, 0.9081, 0.9288], ["O", 0.9768, 0.6751, 0.8656], ["O", 0.4459, 0.5661, 0.8469], ["Be", 0.6927, 0.4993, 0.7813], ["N", 0.5305, 0.0112, 0.961], ["Be", 0.5024, 0.7437, 0.7767], ["O", 0.5961, 0.2819, 0.846], ["O", 0.8008, 0.8508, 0.9033], ["O", 0.192, 0.6293, 0.7916], ["Be", 0.1457, 0.8047, 0.8707], ["N", 0.3555, 0.709, 0.9591], ["O", 0.1327, 0.3487, 0.7981], ["Be", 0.4314, 0.1761, 0.7893], ["Be", 0.0455, 0.577, 0.8798], ["Be", 0.1976, 0.9565, 0.8331], ["N", 0.5229, 0.3497, 0.7872], ["Be", 0.678, 0.7253, 0.7384], ["O", 0.4256, 0.8057, 0.7543], ["Y", 0.4353, 0.3316, 0.8345], ["O", 0.4859, 0.498, 0.6486], ["O", 0.7239, 0.2353, 0.7094], ["N", 0.8395, 0.4872, 0.788], ["O", 0.9978, 0.5082, 0.9628], ["O", 0.2762, 0.3092, 0.87], ["Be", 0.8108, 0.4911, 0.6579], ["Y", 0.356, 0.7195, 0.8639], ["Y", 0.7108, 0.266, 0.806], ["O", 0.9983, 0.6711, 0.7215], ["O", 0.3164, 0.1574, 0.9645], ["Y", 0.0113, 0.234, 0.7554], ["O", 0.9773, 0.0448, 0.8327], ["Y", 0.5414, 0.2122, 0.6776], ["O", 0.6683, 0.8094, 0.6478], ["O", 0.2503, 0.832, 0.8402], ["O", 0.8082, 0.6569, 0.9615], ["Y", 0.9171, 0.0547, 0.929], ["O", 0.1262, 0.9633, 0.7101], ["N", 0.7061, 0.5958, 0.7518], ["O", 0.9655, 0.4676, 0.9051], ["O", 0.1737, 0.3426, 0.9608], ["O", 0.5083, 0.8071, 0.8138], ["N", 0.9779, 0.5155, 0.6528], ["Y", 0.38, 0.3129, 0.9276], ["Y", 0.3453, 0.8793, 0.7946], ["Y", 0.0174, 0.6227, 0.8189], ["O", 0.9741, 0.2289, 0.8962], ["Y", 0.3232, 0.5085, 0.6794], ["O", 0.7309, 0.2294, 0.9157], ["Be", 0.3629, 0.4728, 0.8749], ["O", 0.0491, 0.858, 0.8122], ["O", 0.5749, 0.8958, 0.7035], ["Y", 0.1606, 0.1499, 0.6828], ["Y", 0.0047, 0.7709, 0.6783], ["O", 0.6625, 0.8405, 0.9639], ["O", 0.607, 0.4735, 0.9111], ["O", 0.3035, 0.669, 0.7059], ["O", 0.8385, 0.164, 0.6483], ["Be", 0.5198, 0.8525, 0.9613], ["Be", 0.0356, 0.9959, 0.8056], ["Y", 0.1766, 0.5189, 0.9339], ["Y", 0.3745, 0.8584, 0.6744], ["O", 0.1493, 0.9579, 0.8676], ["Be", 0.157, 0.0245, 0.9522], ["O", 0.2038, 0.8777, 0.7567], ["O", 0.8166, 0.8145, 0.7087], ["Y", 0.9398, 0.3314, 0.683], ["O", 0.8245, 0.6526, 0.6454], ["O", 0.3373, 0.1777, 0.6503], ["O", 0.1687, 0.8749, 0.9617], ["O", 0.3094, 0.0972, 0.8141], ["N", 0.5262, 0.0386, 0.6492], ["O", 0.827, 0.163, 0.963], ["Be", 0.8905, 0.3026, 0.9051], ["O", 0.3686, 0.5536, 0.9033], ["Y", 0.4556, 0.45, 0.7504], ["Y", 0.7677, 0.9713, 0.805], ["Y", 0.1711, 0.6499, 0.7429], ["O", 0.1464, 0.0802, 0.9191], ["O", 0.7382, 0.4847, 0.6902]]}, "structure_after_r2scan": {"lattice_angstrom": [[9.228, 5.328, 0.0], [-9.228, 5.328, 0.0], [0.0, 0.0, 44.831]], "sites_fractional": [["Si", 0.9978, 0.5035, 0.6142], ["Si", 0.172, 0.8345, 0.6112], ["Si", 0.9959, 0.9934, 0.6132], ["Si", 0.1612, 0.3305, 0.6131], ["Si", 0.3338, 0.6655, 0.6104], ["Si", 0.3336, 0.1653, 0.6128], ["Si", 0.4959, 0.4954, 0.6111], ["Si", 0.6639, 0.8262, 0.6114], ["Si", 0.5063, 0.0065, 0.6122], ["Si", 0.6686, 0.3331, 0.6073], ["Si", 0.8306, 0.6628, 0.6083], ["Si", 0.8322, 0.1645, 0.6116], ["C", 0.1666, 0.6658, 0.5978], ["C", 0.3351, 0.0015, 0.5976], ["C", 0.1638, 0.1639, 0.5997], ["C", 0.3295, 0.4954, 0.5978], ["C", 0.5011, 0.8337, 0.5978], ["C", 0.4974, 0.3307, 0.5971], ["C", 0.663, 0.6618, 0.5966], ["C", 0.8318, 0.9962, 0.5983], ["C", 0.6702, 0.167, 0.5959], ["C", 0.8351, 0.5006, 0.5954], ["C", 0.0011, 0.8319, 0.598], ["C", 0.9989, 0.3344, 0.5989], ["Si", 0.1661, 0.6661, 0.5555], ["Si", 0.3338, 0.0004, 0.5555], ["Si", 0.1658, 0.166, 0.5561], ["Si", 0.3321, 0.4986, 0.5553], ["Si", 0.5004, 0.8339, 0.5555], ["Si", 0.4987, 0.3326, 0.555], ["Si", 0.6653, 0.6654, 0.5547], ["Si", 0.8331, 0.9993, 0.5556], ["Si", 0.6674, 0.1661, 0.5546], ["Si", 0.8346, 0.5002, 0.5543], ["Si", 0.0007, 0.8336, 0.5553], ["Si", 0.9999, 0.3341, 0.556], ["C", 0.1667, 0.5, 0.5412], ["C", 0.3333, 0.8333, 0.5412], ["C", 0.1667, 1.0, 0.5412], ["C", 0.3333, 0.3333, 0.5412], ["C", 0.5, 0.6667, 0.5412], ["C", 0.5, 0.1667, 0.5412], ["C", 0.6667, 0.5, 0.5412], ["C", 0.8333, 0.8333, 0.5412], ["C", 0.6667, 1.0, 0.5412], ["C", 0.8333, 0.3333, 0.5412], ["C", 0.0, 0.6667, 0.5412], ["C", 0.0, 0.1667, 0.5412], ["Si", 0.1667, 0.5, 0.4989], ["Si", 0.3333, 0.8333, 0.4989], ["Si", 0.1667, 1.0, 0.4989], ["Si", 0.3333, 0.3333, 0.4989], ["Si", 0.5, 0.6667, 0.4989], ["Si", 0.5, 0.1667, 0.4989], ["Si", 0.6667, 0.5, 0.4989], ["Si", 0.8333, 0.8333, 0.4989], ["Si", 0.6667, 1.0, 0.4989], ["Si", 0.8333, 0.3333, 0.4989], ["Si", 0.0, 0.6667, 0.4989], ["Si", 0.0, 0.1667, 0.4989], ["C", 0.1667, 0.6667, 0.4849], ["C", 0.3333, 0.0, 0.4849], ["C", 0.1667, 0.1667, 0.4849], ["C", 0.3333, 0.5, 0.4849], ["C", 0.5, 0.8333, 0.4849], ["C", 0.5, 0.3333, 0.4849], ["C", 0.6667, 0.6667, 0.4849], ["C", 0.8333, 0.0, 0.4849], ["C", 0.6667, 0.1667, 0.4849], ["C", 0.8333, 0.5, 0.4849], ["C", 0.0, 0.8333, 0.4849], ["C", 0.0, 0.3333, 0.4849], ["Si", 0.1667, 0.6667, 0.4428], ["Si", 0.3333, 0.0, 0.4428], ["Si", 0.1667, 0.1667, 0.4428], ["Si", 0.3333, 0.5, 0.4428], ["Si", 0.5, 0.8333, 0.4428], ["Si", 0.5, 0.3333, 0.4428], ["Si", 0.6667, 0.6667, 0.4428], ["Si", 0.8333, 0.0, 0.4428], ["Si", 0.6667, 0.1667, 0.4428], ["Si", 0.8333, 0.5, 0.4428], ["Si", 0.0, 0.8333, 0.4428], ["Si", 0.0, 0.3333, 0.4428], ["C", 1.0, 0.5, 0.4289], ["C", 0.1667, 0.8333, 0.4289], ["C", 0.0, 0.0, 0.4289], ["C", 0.1667, 0.3333, 0.4289], ["C", 0.3333, 0.6667, 0.4289], ["C", 0.3333, 0.1667, 0.4289], ["C", 0.5, 0.5, 0.4289], ["C", 0.6667, 0.8333, 0.4289], ["C", 0.5, 1.0, 0.4289], ["C", 0.6667, 0.3333, 0.4289], ["C", 0.8333, 0.6667, 0.4289], ["C", 0.8333, 0.1667, 0.4289], ["Si", 1.0, 0.5, 0.3866], ["Si", 0.1667, 0.8333, 0.3866], ["Si", 0.0, 0.0, 0.3866], ["Si", 0.1667, 0.3333, 0.3866], ["Si", 0.3333, 0.6667, 0.3866], ["Si", 0.3333, 0.1667, 0.3866], ["Si", 0.5, 0.5, 0.3866], ["Si", 0.6667, 0.8333, 0.3866], ["Si", 0.5, 1.0, 0.3866], ["Si", 0.6667, 0.3333, 0.3866], ["Si", 0.8333, 0.6667, 0.3866], ["Si", 0.8333, 0.1667, 0.3866], ["C", 0.1667, 0.6667, 0.3726], ["C", 0.3333, 0.0, 0.3726], ["C", 0.1667, 0.1667, 0.3726], ["C", 0.3333, 0.5, 0.3726], ["C", 0.5, 0.8333, 0.3726], ["C", 0.5, 0.3333, 0.3726], ["C", 0.6667, 0.6667, 0.3726], ["C", 0.8333, 0.0, 0.3726], ["C", 0.6667, 0.1667, 0.3726], ["C", 0.8333, 0.5, 0.3726], ["C", 0.0, 0.8333, 0.3726], ["C", 0.0, 0.3333, 0.3726], ["H", 0.1667, 0.6667, 0.3487], ["H", 0.3333, 0.0, 0.3487], ["H", 0.1667, 0.1667, 0.3487], ["H", 0.3333, 0.5, 0.3487], ["H", 0.5, 0.8333, 0.3487], ["H", 0.5, 0.3333, 0.3487], ["H", 0.6667, 0.6667, 0.3487], ["H", 0.8333, 0.0, 0.3487], ["H", 0.6667, 0.1667, 0.3487], ["H", 0.8333, 0.5, 0.3487], ["H", 0.0, 0.8333, 0.3487], ["H", 0.0, 0.3333, 0.3487], ["Si", 0.9994, 0.5021, 0.9996], ["Si", 0.1658, 0.8384, 0.9988], ["Si", 0.0011, 0.0001, 0.0029], ["Si", 0.1667, 0.334, 0.9983], ["Si", 0.3342, 0.6725, 0.998], ["Si", 0.3319, 0.1658, 0.0013], ["Si", 0.4957, 0.4977, 0.9991], ["Si", 0.6703, 0.8343, 0.0015], ["Si", 0.5044, 0.0065, 0.9996], ["Si", 0.6659, 0.3297, 0.0009], ["Si", 0.8285, 0.665, 0.9983], ["Si", 0.8347, 0.1674, 1.0], ["C", 0.1667, 0.6705, 0.0127], ["C", 0.3344, 0.0005, 0.014], ["C", 0.1674, 0.1695, 0.0147], ["C", 0.3318, 0.5023, 0.0128], ["C", 0.5022, 0.8361, 0.0138], ["C", 0.4998, 0.3334, 0.0136], ["C", 0.6643, 0.665, 0.0136], ["C", 0.8346, 0.0013, 0.0145], ["C", 0.6692, 0.1676, 0.015], ["C", 0.8318, 0.5004, 0.0133], ["C", 0.9971, 0.8302, 0.0139], ["C", 0.0008, 0.3347, 0.0132], ["Si", 0.1669, 0.6676, 0.0554], ["Si", 0.3336, 0.9996, 0.056], ["Si", 0.1671, 0.168, 0.0564], ["Si", 0.3327, 0.5006, 0.0554], ["Si", 0.4999, 0.8335, 0.056], ["Si", 0.4998, 0.3333, 0.056], ["Si", 0.666, 0.666, 0.0559], ["Si", 0.8332, 0.0003, 0.0565], ["Si", 0.667, 0.1665, 0.0565], ["Si", 0.8331, 0.5003, 0.0558], ["Si", 0.9993, 0.8316, 0.056], ["Si", 0.0003, 0.3335, 0.0556], ["C", 0.1667, 0.5, 0.0701], ["C", 0.3333, 0.8333, 0.0701], ["C", 0.1667, 1.0, 0.0701], ["C", 0.3333, 0.3333, 0.0701], ["C", 0.5, 0.6667, 0.0701], ["C", 0.5, 0.1667, 0.0701], ["C", 0.6667, 0.5, 0.0701], ["C", 0.8333, 0.8333, 0.0701], ["C", 0.6667, 1.0, 0.0701], ["C", 0.8333, 0.3333, 0.0701], ["C", 0.0, 0.6667, 0.0701], ["C", 0.0, 0.1667, 0.0701], ["Si", 0.1667, 0.5, 0.1123], ["Si", 0.3333, 0.8333, 0.1123], ["Si", 0.1667, 1.0, 0.1123], ["Si", 0.3333, 0.3333, 0.1123], ["Si", 0.5, 0.6667, 0.1123], ["Si", 0.5, 0.1667, 0.1123], ["Si", 0.6667, 0.5, 0.1123], ["Si", 0.8333, 0.8333, 0.1123], ["Si", 0.6667, 1.0, 0.1123], ["Si", 0.8333, 0.3333, 0.1123], ["Si", 0.0, 0.6667, 0.1123], ["Si", 0.0, 0.1667, 0.1123], ["C", 0.1667, 0.6667, 0.1264], ["C", 0.3333, 0.0, 0.1264], ["C", 0.1667, 0.1667, 0.1264], ["C", 0.3333, 0.5, 0.1264], ["C", 0.5, 0.8333, 0.1264], ["C", 0.5, 0.3333, 0.1264], ["C", 0.6667, 0.6667, 0.1264], ["C", 0.8333, 0.0, 0.1264], ["C", 0.6667, 0.1667, 0.1264], ["C", 0.8333, 0.5, 0.1264], ["C", 0.0, 0.8333, 0.1264], ["C", 0.0, 0.3333, 0.1264], ["Si", 0.1667, 0.6667, 0.1685], ["Si", 0.3333, 0.0, 0.1685], ["Si", 0.1667, 0.1667, 0.1685], ["Si", 0.3333, 0.5, 0.1685], ["Si", 0.5, 0.8333, 0.1685], ["Si", 0.5, 0.3333, 0.1685], ["Si", 0.6667, 0.6667, 0.1685], ["Si", 0.8333, 0.0, 0.1685], ["Si", 0.6667, 0.1667, 0.1685], ["Si", 0.8333, 0.5, 0.1685], ["Si", 0.0, 0.8333, 0.1685], ["Si", 0.0, 0.3333, 0.1685], ["C", 1.0, 0.5, 0.1824], ["C", 0.1667, 0.8333, 0.1824], ["C", 0.0, 0.0, 0.1824], ["C", 0.1667, 0.3333, 0.1824], ["C", 0.3333, 0.6667, 0.1824], ["C", 0.3333, 0.1667, 0.1824], ["C", 0.5, 0.5, 0.1824], ["C", 0.6667, 0.8333, 0.1824], ["C", 0.5, 1.0, 0.1824], ["C", 0.6667, 0.3333, 0.1824], ["C", 0.8333, 0.6667, 0.1824], ["C", 0.8333, 0.1667, 0.1824], ["Si", 1.0, 0.5, 0.2247], ["Si", 0.1667, 0.8333, 0.2247], ["Si", 0.0, 0.0, 0.2247], ["Si", 0.1667, 0.3333, 0.2247], ["Si", 0.3333, 0.6667, 0.2247], ["Si", 0.3333, 0.1667, 0.2247], ["Si", 0.5, 0.5, 0.2247], ["Si", 0.6667, 0.8333, 0.2247], ["Si", 0.5, 1.0, 0.2247], ["Si", 0.6667, 0.3333, 0.2247], ["Si", 0.8333, 0.6667, 0.2247], ["Si", 0.8333, 0.1667, 0.2247], ["C", 0.1667, 0.6667, 0.2387], ["C", 0.3333, 0.0, 0.2387], ["C", 0.1667, 0.1667, 0.2387], ["C", 0.3333, 0.5, 0.2387], ["C", 0.5, 0.8333, 0.2387], ["C", 0.5, 0.3333, 0.2387], ["C", 0.6667, 0.6667, 0.2387], ["C", 0.8333, 0.0, 0.2387], ["C", 0.6667, 0.1667, 0.2387], ["C", 0.8333, 0.5, 0.2387], ["C", 0.0, 0.8333, 0.2387], ["C", 0.0, 0.3333, 0.2387], ["H", 0.1667, 0.6667, 0.2626], ["H", 0.3333, 0.0, 0.2626], ["H", 0.1667, 0.1667, 0.2626], ["H", 0.3333, 0.5, 0.2626], ["H", 0.5, 0.8333, 0.2626], ["H", 0.5, 0.3333, 0.2626], ["H", 0.6667, 0.6667, 0.2626], ["H", 0.8333, 0.0, 0.2626], ["H", 0.6667, 0.1667, 0.2626], ["H", 0.8333, 0.5, 0.2626], ["H", 0.0, 0.8333, 0.2626], ["H", 0.0, 0.3333, 0.2626], ["Be", 0.2317, 0.4959, 0.7931], ["O", 0.19, 0.7127, 0.8961], ["Y", 0.5952, 0.0344, 0.7392], ["Y", 0.8158, 0.4491, 0.7341], ["O", 0.3832, 0.5513, 0.7783], ["O", 0.9746, 0.1482, 0.7052], ["Be", 0.4633, 0.7414, 0.7216], ["Be", 0.6797, 0.1633, 0.951], ["Be", 0.2525, 0.9579, 0.7275], ["O", 0.0169, 0.41, 0.7308], ["O", 0.7177, 0.752, 0.8313], ["O", 0.0117, 0.0005, 0.9668], ["O", 0.3374, 0.6632, 0.6468], ["O", 0.7852, 0.1335, 0.7715], ["Y", 0.7822, 0.9749, 0.6799], ["O", 0.3944, 0.1043, 0.9015], ["Y", 0.8964, 0.8294, 0.8626], ["O", 0.4007, 0.023, 0.712], ["O", 0.5194, 0.6265, 0.7172], ["O", 0.4878, 0.4867, 0.9626], ["O", 0.1837, 0.84, 0.6484], ["O", 0.6804, 0.3468, 0.6433], ["O", 0.1532, 0.3276, 0.6513], ["O", 0.6656, 0.3066, 0.9644], ["O", 0.4874, 0.8899, 0.8901], ["O", 0.6614, 0.8052, 0.7644], ["Y", 0.9594, 0.8173, 0.7491], ["O", 0.5052, 0.0803, 0.7804], ["Be", 0.2344, 0.0659, 0.8924], ["O", 0.3115, 0.3241, 0.7104], ["O", 0.9874, 0.9771, 0.6506], ["Y", 0.6602, 0.6246, 0.6796], ["O", 0.779, 0.142, 0.837], ["Y", 0.5928, 0.1154, 0.8783], ["O", 0.0921, 0.5008, 0.8529], ["Y", 0.6164, 0.6639, 0.9295], ["Y", 0.8037, 0.479, 0.9339], ["O", 0.9803, 0.007, 0.7753], ["Be", 0.5552, 0.6814, 0.829], ["Y", 0.0172, 0.2552, 0.8466], ["Y", 0.3399, 0.8976, 0.9295], ["O", 0.9745, 0.6657, 0.8665], ["O", 0.4407, 0.5472, 0.8469], ["Be", 0.6903, 0.4849, 0.7809], ["N", 0.5282, 0.007, 0.9611], ["Be", 0.4956, 0.7257, 0.7767], ["O", 0.6004, 0.2694, 0.8463], ["O", 0.8015, 0.846, 0.9039], ["O", 0.1868, 0.6176, 0.792], ["Be", 0.144, 0.7943, 0.8713], ["N", 0.3536, 0.7057, 0.9594], ["O", 0.1192, 0.3342, 0.7978], ["Be", 0.4261, 0.1632, 0.7902], ["Be", 0.0411, 0.5654, 0.8803], ["Be", 0.1971, 0.9456, 0.8339], ["N", 0.5227, 0.3367, 0.7879], ["Be", 0.6727, 0.709, 0.7385], ["O", 0.4241, 0.7941, 0.7545], ["Y", 0.44, 0.3199, 0.8363], ["O", 0.4861, 0.4928, 0.6483], ["O", 0.7211, 0.2255, 0.709], ["N", 0.838, 0.4754, 0.7877], ["O", 0.9999, 0.5072, 0.9631], ["O", 0.3086, 0.2993, 0.877], ["Be", 0.8092, 0.4849, 0.6574], ["Y", 0.3511, 0.7033, 0.8648], ["Y", 0.705, 0.2522, 0.8052], ["O", 0.9989, 0.6599, 0.7215], ["O", 0.3144, 0.1517, 0.9647], ["Y", 0.002, 0.2179, 0.755], ["O", 0.9732, 0.0329, 0.8326], ["Y", 0.538, 0.2039, 0.677], ["O", 0.6667, 0.8046, 0.6479], ["O", 0.2476, 0.8197, 0.8405], ["O", 0.8073, 0.6529, 0.9616], ["Y", 0.917, 0.0483, 0.9297], ["O", 0.1228, 0.9505, 0.71], ["N", 0.7024, 0.5791, 0.7513], ["O", 0.9656, 0.4567, 0.9057], ["O", 0.1674, 0.3368, 0.9613], ["O", 0.5031, 0.7875, 0.8137], ["N", 0.9763, 0.5106, 0.6525], ["Y", 0.3919, 0.3033, 0.9274], ["Y", 0.3409, 0.8646, 0.7948], ["Y", 0.0119, 0.6122, 0.8195], ["O", 0.965, 0.2138, 0.8949], ["Y", 0.3233, 0.4992, 0.6789], ["O", 0.7285, 0.2207, 0.916], ["Be", 0.3747, 0.4641, 0.8771], ["O", 0.0493, 0.8485, 0.8128], ["O", 0.5727, 0.8853, 0.7038], ["Y", 0.1599, 0.1383, 0.6821], ["Y", 0.0029, 0.7553, 0.6778], ["O", 0.6612, 0.8375, 0.964], ["O", 0.6144, 0.4735, 0.911], ["O", 0.3031, 0.659, 0.7058], ["O", 0.8364, 0.158, 0.6484], ["Be", 0.5178, 0.8487, 0.9626], ["Be", 0.0324, 0.9831, 0.8059], ["Y", 0.1779, 0.5134, 0.9348], ["Y", 0.3725, 0.8491, 0.6743], ["O", 0.1506, 0.9486, 0.8682], ["Be", 0.1565, 0.0185, 0.9523], ["O", 0.2019, 0.8656, 0.7566], ["O", 0.8134, 0.8042, 0.7092], ["Y", 0.942, 0.3262, 0.6822], ["O", 0.8222, 0.6466, 0.6453], ["O", 0.3375, 0.1719, 0.6499], ["O", 0.1687, 0.8697, 0.962], ["O", 0.3083, 0.0871, 0.8153], ["N", 0.5229, 0.0299, 0.6494], ["O", 0.8256, 0.1593, 0.9631], ["Be", 0.8878, 0.2922, 0.9056], ["O", 0.37, 0.5536, 0.903], ["Y", 0.4533, 0.4345, 0.7503], ["Y", 0.7613, 0.9519, 0.8047], ["Y", 0.1708, 0.6371, 0.7431], ["O", 0.1457, 0.0686, 0.9192], ["O", 0.7453, 0.4836, 0.69]]}, "definitions": "The barrier for holes is the channel's valence edge less the insulator's, and that for electrons is the insulator's conduction edge less the channel's. By our own rule, the glass's valence edge passes over one filled level for every 20 anions, which in oxides usually puts it 0.2 to 0.7 eV under the highest, and with nitrogen can put it further. Its conduction edge passes over up to as many empty levels that are spread over fewer than ten atoms.", "run_times": ["r²SCAN and HSE06 on the channel's crystal (8 atoms): 8 s on 16 vCPUs (Intel Xeon).", "melt, quench and vibrations of the glass with PET-MAD, 6 runs (112 atoms): 2,120 to 2,527 s each on 4 vCPUs (AMD EPYC).", "r²SCAN relaxation of the glass in the DFT code, 6 runs (112 atoms): 269 to 665 s each on 16 vCPUs (Intel Xeon).", "levels of the glass in the DFT code, once with HSE06 and twice with dielectric-dependent PBE0, 6 runs (112 atoms): 243 to 644 s each on 16 vCPUs (Intel Xeon).", "melt and quench of the insulator on the channel with PET-MAD, 10 runs (287 atoms): 723 to 2,411 s each on 16 vCPUs (AMD EPYC, Intel Xeon).", "r²SCAN relaxation of the stack in the DFT code, 10 runs (383 atoms): 186 to 291 s each on 16 vCPUs (Intel Xeon)."]}